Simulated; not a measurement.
{"formula": "Rh10As4P", "space_group": "R-3m", "property": "electric field gradients and quadrupole couplings", "method": {"name": "r²SCAN", "program": "dft", "known_error": "In our tests on 74 crystals, 83 quadrupole couplings of various elements lay typically 10% from the measured ones, and within 25% four times in five, though small ones can be far off."}, "notes": ["The gradients are for atoms at rest. Vzz is the tensor's principal value of largest size. A coupling is the size of eQVzz/h, for the isotope's tabulated quadrupole moment Q (Stone, IAEA, INDC(NDS)-0833, 2021). A site's number counts its element's sites in the structure's order."], "caution": "Some of these results are doubtful; see the notes after them.", "values": {"sites": {"Rh1": {"Vzz_1e21_V_per_m2": 0.0}, "Rh2": {"Vzz_1e21_V_per_m2": -0.51, "asymmetry": 0.0}, "Rh3": {"Vzz_1e21_V_per_m2": -0.51, "asymmetry": 0.0}, "Rh4": {"Vzz_1e21_V_per_m2": 2.04, "asymmetry": 0.0}, "Rh5": {"Vzz_1e21_V_per_m2": null}, "As1": {"Vzz_1e21_V_per_m2": 0.97, "asymmetry": 0.0, "Vzz_axis": "along c (towards a neighbouring Rh)", "isotope": "75As", "quadrupole_coupling_size_MHz": 7.29, "highest_NQR_line_MHz": 3.64}, "As2": {"Vzz_1e21_V_per_m2": 0.73, "asymmetry": 0.0, "Vzz_axis": "along c (towards a neighbouring Rh)", "isotope": "75As", "quadrupole_coupling_size_MHz": 5.48, "highest_NQR_line_MHz": 2.74}, "P": {"Vzz_1e21_V_per_m2": -1.69, "asymmetry": 0.0}}}, "structure": {"cell": {"a": 3.999, "c": 48.976}, "sites": [["Rh", "6c", 0, 0, 0.0476], ["Rh", "6c", 0, 0, 0.1499], ["Rh", "6c", 0, 0, 0.2513], ["Rh", "6c", 0, 0, 0.3484], ["Rh", "6c", 0, 0, 0.4492], ["As", "6c", 0, 0, 0.2005], ["As", "6c", 0, 0, 0.3987], ["P", "3a", 0, 0, 0]], "relaxed_in": "r²SCAN", "starting_structure": "a calculated one from the Materials Project"}, "ground_state": {"method": "r²SCAN", "program": "dft", "energy_above_hull_meV_per_atom": 5, "magnetic_order": "none"}, "notes_on_the_results": {"notes": ["In 10²¹ V/m², Vzz comes out as −0.3 (asymmetry 0.00) at Rh5. That isn't given as a value, since it changes much with the k-points.", "By Löwdin's projections, As1's p orbital along the axis of Vzz holds 1.14 electrons, and the two across it 1.14 each on average; As2's p orbital along the axis of Vzz holds 1.13 electrons, and the two across it 1.14 each on average. These counts move charge from anions to cations, so they compare only between sites with like neighbours, and to about 0.03 electron. In our tests an imbalance of under 0.2 electron followed the gradient poorly.", "At Rh1, Vzz is under 0.005 in size, and is counted as zero.", "At Rh2, Rh3, Rh4 and P, a coarser mesh of k-points may change the gradient by up to a quarter, or by 0.04 × 10²¹ V/m² where it is small."]}, "run_times": {"this_property": ["r²SCAN single point with electric field gradients (15 atoms, 1,024 k-points): 17 s on 16 vCPUs (AMD EPYC).", "r²SCAN single point with electric field gradients (15 atoms, 400 k-points): 24 s on 4 vCPUs (AMD EPYC).", "r²SCAN single point (15 atoms, 400 k-points): 37 s on 4 vCPUs (AMD EPYC).", "Together these used 8.6 vCPU-minutes."]}}